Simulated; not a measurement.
{"formula": "AgBiO2", "space_group": "P2_1/m", "property": "phonon spectrum", "method": {"name": "harmonic phonons by finite displacements in r²SCAN+rVV10", "program": "The DFT code for the forces and phonopy 4.13 for the interpolation, with our own scripts for the force constants and sums", "known_error": "In our tests of r²SCAN on insulators without moments, the highest optical frequency at Γ, without any longitudinal shift, was typically 1.3% from the measured one (91 crystals) and the entropy at 298 K 1.2% (62), with nine in ten within about 6 and 4%, but one soft polar mode was 30% too low."}, "notes": ["The force constants are from frozen waves at 8 distinct wavevectors, on a superlattice that is at least 7 Å across.", "The LO–TO splitting is from Born charges and ε∞ found by perturbation theory with r²SCAN.", "The optical frequencies at Γ are without the shift of the longitudinal modes.", "The sums over the modes are given whether or not the crystal survives to each temperature, and leave out anharmonicity and thermal expansion.", "An instability between the calculated wavevectors could be missed, as could a weak one to a uniform strain.", "The Debye temperature is that of a Debye spectrum with the same mean frequency, and can lie far from the usual one, which rests on the sound waves.", "The dispersion's lines are in the reciprocal axes of the conventional cell, and run from Γ up to the wave that doubles the primitive cell. A point with * is interpolated, which is least sure for the lowest branches, and can make a real mode imaginary. At ζ = 0 the longitudinal modes have their shift for that direction. On a superlattice under 10 Å across, a low mode with * can be off by half or more, as one was in our test of HfVGe. Here the interpolation may well make the lowest modes too soft.", "A negative frequency is an imaginary one.", "Wavevectors q are in the reciprocal axes of the conventional cell.", "The vibrations are calculated without spin–orbit coupling, which can shift them with such heavy atoms.", "The remaining notes are on the crystal's structure and ground state.", "r²SCAN+rVV10 puts Cu's and Ag's filled d levels too high, so such a compound's gap is typically 0.8 to 1.5 eV too narrow, and can close."], "caution": "Some of these results are doubtful; see the notes after them.", "values": {"has_imaginary_modes": false, "highest_frequency_cm-1": 635, "optical_frequencies_at_gamma_cm-1": [62, 62, 71, 80, 96, 119, 132, 148, 188, 198, 201, 293, 299, 348, 371, 383, 425, 483, 539, 578, 580], "highest_longitudinal_frequency_at_gamma_cm-1": 635, "frequencies_at_zone_boundary_cm-1": {"q = (1/2, 0, 0)": [17, 21, 59, 65, 68, 76, 97, 106, 115, 123, 144, 164, 181, 194, 278, 291, 353, 364, 377, 431, 526, 529, 605, 608], "q = (0, 0, 1/2)": [27, 34, 53, 58, 64, 66, 75, 96, 119, 136, 144, 198, 202, 294, 294, 301, 337, 376, 380, 441, 492, 554, 582, 591], "q = (1/2, 1/2, 0)": [42, 42, 72, 72, 98, 98, 107, 107, 113, 113, 176, 176, 211, 211, 287, 287, 340, 340, 425, 425, 487, 487, 561, 561], "q = (1/2, 1/2, 1/2)": [43, 43, 59, 59, 84, 84, 106, 106, 115, 115, 170, 170, 205, 205, 289, 289, 358, 358, 424, 424, 476, 476, 561, 561], "q = (1/2, 0, 1/2)": [45, 51, 51, 59, 67, 75, 97, 115, 122, 127, 130, 172, 190, 272, 277, 309, 345, 349, 388, 473, 526, 535, 560, 611], "q = (0, 1/2, 1/2)": [54, 54, 58, 58, 85, 85, 109, 109, 133, 133, 151, 151, 204, 204, 272, 272, 340, 340, 422, 422, 506, 506, 556, 556], "q = (0, 1/2, 0)": [54, 54, 70, 70, 72, 72, 109, 109, 134, 134, 154, 154, 215, 215, 286, 286, 333, 333, 433, 433, 495, 495, 555, 555]}, "dispersion_cm-1": {"(ζ, 0, 0)": {"ζ = 0": [0, 0, 0, 62, 62, 71, 80, 96, 119, 132, 148, 188, 198, 203, 293, 299, 348, 371, 383, 434, 487, 539, 580, 635], "ζ = 1/8*": [-2, 6, 28, 61, 64, 71, 84, 96, 119, 131, 146, 191, 193, 200, 291, 298, 351, 372, 378, 434, 491, 542, 579, 633], "ζ = 1/4*": [8, 11, 51, 60, 66, 69, 94, 97, 118, 127, 143, 181, 192, 195, 285, 294, 357, 367, 374, 433, 501, 546, 580, 629], "ζ = 3/8*": [15, 17, 59, 63, 67, 71, 97, 103, 116, 124, 143, 169, 184, 195, 280, 292, 357, 362, 376, 432, 514, 540, 591, 619], "ζ = 1/2": [17, 21, 59, 65, 68, 76, 97, 106, 115, 123, 144, 164, 181, 194, 278, 291, 353, 364, 377, 431, 526, 529, 605, 608]}, "(0, ζ, 0)": {"ζ = 0": [0, 0, 0, 62, 71, 73, 80, 96, 119, 132, 148, 187, 201, 293, 299, 301, 371, 383, 425, 435, 483, 539, 578, 580], "ζ = 1/8*": [8, 26, 42, 69, 77, 83, 83, 98, 118, 131, 147, 192, 198, 277, 296, 309, 358, 382, 431, 436, 483, 530, 569, 578], "ζ = 1/4*": [28, 44, 54, 66, 81, 94, 100, 117, 118, 135, 144, 174, 221, 244, 285, 306, 345, 372, 434, 438, 485, 510, 555, 572], "ζ = 3/8*": [50, 54, 54, 64, 79, 87, 105, 114, 137, 140, 150, 153, 216, 232, 270, 297, 339, 350, 429, 438, 491, 499, 551, 563], "ζ = 1/2": [54, 54, 70, 70, 72, 72, 109, 109, 134, 134, 154, 154, 215, 215, 286, 286, 333, 333, 433, 433, 495, 495, 555, 555]}, "(0, 0, ζ)": {"ζ = 0": [0, 0, 0, 62, 62, 77, 80, 96, 119, 132, 148, 198, 200, 293, 293, 299, 348, 371, 383, 442, 498, 539, 580, 596], "ζ = 1/8*": [8, 12, 18, 60, 63, 74, 81, 96, 119, 133, 147, 198, 200, 293, 293, 299, 347, 372, 383, 441, 496, 542, 582, 595], "ζ = 1/4*": [17, 22, 36, 58, 64, 70, 80, 96, 119, 137, 143, 199, 200, 293, 294, 300, 343, 374, 381, 441, 494, 547, 584, 592], "ζ = 3/8*": [24, 31, 52, 54, 64, 67, 77, 96, 119, 138, 142, 199, 202, 294, 294, 301, 339, 375, 380, 441, 493, 552, 584, 590], "ζ = 1/2": [27, 34, 53, 58, 64, 66, 75, 96, 119, 136, 144, 198, 202, 294, 294, 301, 337, 376, 380, 441, 492, 554, 582, 591]}}, "density_of_states": {"bin_width_cm-1": 40, "percent_of_modes": [3, 18, 16, 9, 7, 4, 4, 7, 7, 4, 5, 2, 6, 5, 5, 1]}, "mean_frequency_cm-1": 245, "mean_frequency_by_element_cm-1": {"Ag": 118, "Bi": 106, "O": 378}, "debye_temperature_of_the_mean_frequency_K": 470, "widest_gap_cm-1": 8, "branch_groups": [{"branches": 16, "range_cm-1": [0, 325], "kinetic_energy_percent": {"Bi": 37, "Ag": 36, "O": 27}}, {"branches": 8, "range_cm-1": [333, 635], "kinetic_energy_percent": {"O": 95}}], "zero_point_energy_meV_per_atom": 45.6, "vibrational_free_energy_meV_per_atom": {"50 K": 45, "100 K": 40, "200 K": 23, "298 K": -5, "600 K": -127, "1000 K": -348}, "vibrational_entropy_J_per_K_mol_atoms": {"50 K": 4.7, "100 K": 11.6, "200 K": 22.4, "298 K": 30.5, "600 K": 46.5, "1000 K": 58.9}, "isochoric_heat_capacity_J_per_K_mol_atoms": {"50 K": 7.3, "100 K": 12.7, "200 K": 18.7, "298 K": 21.4, "600 K": 23.9, "1000 K": 24.6}, "isochoric_specific_heat_at_298_K_J_per_g_K": 0.246, "mean_on_site_force_constant_N_per_m": {"Ag": 150, "Bi": 199, "O": 152}, "rms_displacement_along_one_axis_at_298_K_Å": null, "rms_displacement_along_one_axis_at_0_K_Å": null, "rms_displacement_by_axis_at_298_K_Å": null}, "structure": {"cell": {"a": 6.559, "b": 3.518, "c": 6.711, "beta": 116.16}, "sites": [["Ag", "2e", 0.0282, 0.25, 0.1793], ["Bi", "2e", 0.4337, 0.25, 0.7368], ["O", "2e", 0.3775, 0.25, 0.3051], ["O", "2e", 0.6827, 0.25, 0.0783]], "relaxed_in": "r²SCAN+rVV10", "starting_structure": "a calculated one from the Materials Project"}, "ground_state": {"method": "r²SCAN+rVV10", "program": "dft", "energy_above_hull_meV_per_atom": 26, "magnetic_order": "none"}, "notes_on_the_results": {"notes": ["No mode is imaginary at the wavevectors that were calculated. Between them the interpolation dips to 11i cm⁻¹ in a few modes, which is probably its own error. Calculated directly at q = (1/8, 0, −1/4), where it gave 6i, the lowest mode is 16 cm⁻¹.", "The zone's boundary is listed only where a wave doubles the cell. The softest mode there has 89% of its kinetic energy on Bi and 11% on O, and moves the atoms mostly along b.", "The displacements are unsettled and may be far off, and the sums at 50 to 200 K are less sure than the rest, since they rest on the longest waves, which the interpolation makes too soft.", "The remaining notes are on the crystal's structure and ground state.", "Learned potentials relaxed some other structures of this formula and put them higher, and DFT didn't calculate them, so one may still be lower."]}, "run_times": {"this_property": ["r²SCAN+rVV10 single point, 2 runs (8 atoms): 22 s (192 k-points) and 23 s (216 k-points) on 4 vCPUs (AMD EPYC).", "r²SCAN+rVV10 single point, 72 runs: from 8 s (8 atoms, 192 k-points) to 2.1 min (64 atoms, 27 k-points) on 16 vCPUs, summing to 31 min.", "r²SCAN DFPT permittivity and Born charges with their ground state (8 atoms, 112 k-points, further k-points of its own for the field's response): 18 s on 16 vCPUs (AMD EPYC).", "phonopy, phonon spectrum and thermal properties from given force constants (8 atoms): 3 s on 4 vCPUs (AMD EPYC).", "phonopy, phonon density of states from given force constants (8 atoms): 2 s on 4 vCPUs (AMD EPYC).", "phonopy, phonon dispersion from given force constants (8 atoms): 1 s on 4 vCPUs (AMD EPYC).", "Together these used 8.3 vCPU-hours."]}}